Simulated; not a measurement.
{"subject": "Segregation of Mo in place of Sc to the Σ5 (310)[001] symmetric tilt boundary of Al3Sc (L12)", "series": ["Guests in place of Sc at the Σ5 (310)[001] symmetric tilt boundary of Al3Sc (L12), in which the guest changes", "Mo in place of Sc at the grain boundaries of Al3Sc (L12), in which the boundary changes"], "method": "Plane-wave PAW r²SCAN, at a cutoff of 450 eV, with no spin–orbit coupling, zero-point energy or entropy. The periodic cell has 176 sites and one guest for every 1.06 nm² of the boundary, 8.2 Å from its images. Its size is fixed, and its second boundary, whose atoms are held, is 14.6 Å away. The learned potential PET-MAD proposed forms at the boundary from 42 starts. r²SCAN relaxed 6 of those forms, mostly the likeliest to be lowest. The perfect crystal, in a cell of 108 sites, was searched likewise. Throughout, the perfect crystal included, the guest replaces one Sc atom. It may prefer another sort of site, which isn't compared here. A guest beside a vacancy wasn't tried, and a large one may lie lower there. Relaxations ran to 0.015 eV/Å, looser than the program's default, on 4 k-points with a Gaussian smearing of 0.25 eV. Each energy is a single point on 19 k-points, at a smearing of 0.15 eV, with a search for lower electronic states, extrapolated to no smearing. In those the program solves a few k-points and interpolates to the rest, which isn't its default, and the search's trials take a coarser mesh. The other cells' meshes are about as dense. The other methods are such single points on r²SCAN's lowest structures, scaled to their own volume of Al3Sc: PBEsol (300 eV, lengths × 0.9961) and RPBE (300 eV, lengths × 1.0128). Neighbours are an element's atoms up to 1.25 times as far as its nearest. A Bader charge is left out where the program warned that the basins are ill-defined. A segregation energy is a form's energy less that of the guest's lowest form in the perfect crystal, so a negative one means that the boundary binds it. Whether the guest would dissolve or precipitate isn't tested.", "known_errors": "In our tests on 6 cases in conducting compounds, twice the area moved the lowest segregation energy by 0.03 eV on average (3% of the mean size, and at most 0.05 eV), and the change in the work of separation by 0.02 eV on average (2% of the mean size, and at most 0.03 eV). Harder searches on other potentials found a form over 0.05 eV lower, in the bulk or at the boundary, in 1 of 20 random cases, and on the faces in 1 of 20. The wider cells were of NiAl, RuAl and TiN, the searches were in those, ZrN and TaN, and neither had a silicide or an antisite.", "lab_check": "Too few measurements could be compared to pass or fail our segregation energies in conducting compounds. Against the only one, a loosely measured free energy in NiAl, r²SCAN bound the guest too strongly, by 438% of the measured size.", "clean_boundary": {"method": "r²SCAN", "crystal": "L12", "sigma": 5, "disorientation_deg": 36.87, "energy_J_m2": 0.948, "excess_volume_A": 0.36, "work_of_separation_J_m2": 2.34, "roomiest_hole_radius_A": 2.33, "roomiest_hole_radius_in_the_bulk_A": 2.04, "repeat_in_coincidence_cells": 1, "found_by": "A search of 14,203 trials on interatomic potentials, ranked by the learned PET-MAD, varied the grains' slide, the boundary's number of atoms and its repeat, at the crystal's composition. r²SCAN relaxed the lowest candidates, and this is the lowest of those that ended soundly, or the simplest that ties with it."}, "in_the_perfect_crystal": [{"form": "in place of Sc", "r²SCAN": {"site_without_the_guest": {"neighbours": "12 Al at a mean 2.89 Å", "Voronoi_volume_A3": 17.1}, "guest_to_neighbours_A": {"Al": [2.84, 2.84, 2.84, 2.84, 2.84, 2.84, 2.84, 2.84, 2.84, 2.84, 2.84, 2.84]}, "guest_Voronoi_volume_A3": 16.2, "largest_move_of_the_host_A": 0.05, "guest_Bader_charge_e": -1.25}}], "at_the_boundary": [{"form": "in place of Sc, 3.7 Å from the plane", "such_places_per_nm2": 1.89, "r²SCAN": {"site_without_the_guest": {"neighbours": "11 Al at a mean 2.87 Å and 6 Sc at a mean 3.97 Å", "Voronoi_volume_A3": 17.4}, "guest_to_neighbours_A": {"Al": [2.71, 2.76, 2.76, 2.78, 2.78, 2.8, 2.82, 2.82, 2.82, 2.9, 2.9], "Sc": [3.52, 3.95, 3.96, 4.09, 4.09, 4.35]}, "guest_Voronoi_volume_A3": 16.3, "largest_move_of_the_host_A": 0.11, "guest_Bader_charge_e": -1.64, "segregation_energy_eV": -0.73}}, {"form": "in place of Sc, 1.9 Å from the plane", "such_places_per_nm2": 1.89, "r²SCAN": {"site_without_the_guest": {"neighbours": "10 Al at a mean 2.88 Å and 6 Sc at a mean 3.87 Å", "Voronoi_volume_A3": 18.3}, "guest_to_neighbours_A": {"Al": [2.69, 2.72, 2.72, 2.76, 2.76, 2.76, 2.77, 2.84, 2.84, 2.91], "Sc": [3.57, 3.58, 3.89, 4.0, 4.09, 4.09]}, "guest_Voronoi_volume_A3": 16.6, "largest_move_of_the_host_A": 0.19, "segregation_energy_eV": -0.55}}, {"form": "in place of Sc, 2.2 Å from the plane", "such_places_per_nm2": 1.89, "r²SCAN": {"site_without_the_guest": {"neighbours": "11 Al at a mean 2.95 Å and 6 Sc at a mean 4.00 Å", "Voronoi_volume_A3": 19.0}, "guest_off_that_site_A": 0.35, "guest_to_neighbours_A": {"Al": [2.65, 2.71, 2.71, 2.78, 2.81, 2.81, 2.83, 2.83, 2.84, 2.84], "Sc": [3.49, 3.85, 4.05, 4.1, 4.1, 4.26]}, "guest_Voronoi_volume_A3": 16.9, "largest_move_of_the_host_A": 0.23, "segregation_energy_eV": -0.32}}, {"form": "in place of Sc, 3.2 Å from the plane (the tightest site)", "such_places_per_nm2": 1.89, "r²SCAN": {"site_without_the_guest": {"neighbours": "12 Al at a mean 2.91 Å", "Voronoi_volume_A3": 17.4}, "guest_to_neighbours_A": {"Al": [2.75, 2.77, 2.77, 2.79, 2.84, 2.84, 2.85, 2.85, 2.86, 2.98, 2.99, 3.0]}, "guest_Voronoi_volume_A3": 16.4, "largest_move_of_the_host_A": 0.09, "segregation_energy_eV": -0.21}}, {"form": "in place of Sc, 0.4 Å from the plane", "such_places_per_nm2": 1.89, "r²SCAN": {"site_without_the_guest": {"neighbours": "12 Al at a mean 3.08 Å and 4 Sc at a mean 3.75 Å", "Voronoi_volume_A3": 20.9}, "guest_to_neighbours_A": {"Al": [2.76, 2.76, 2.8, 2.8, 2.85, 2.91, 2.92, 2.92, 2.97, 2.98], "Sc": [3.54, 3.69, 4.09, 4.1]}, "guest_Voronoi_volume_A3": 18.6, "largest_move_of_the_host_A": 0.21, "guest_Bader_charge_e": -0.74, "segregation_energy_eV": -0.07}}, {"form": "in place of Sc, 0.8 Å from the plane (the roomiest site)", "such_places_per_nm2": 1.89, "r²SCAN": {"site_without_the_guest": {"neighbours": "12 Al at a mean 3.08 Å and 5 Sc at a mean 3.83 Å", "Voronoi_volume_A3": 20.9}, "guest_off_that_site_A": 0.5, "guest_to_neighbours_A": {"Al": [2.68, 2.72, 2.73, 2.76, 2.77, 2.78, 2.8, 2.8]}, "guest_Voronoi_volume_A3": 19.1, "largest_move_of_the_host_A": 0.14, "segregation_energy_eV": 0.47}}], "lowest_form": {"segregation_energy_eV": {"r²SCAN": -0.73, "PBEsol": -0.7, "RPBE": -0.67}, "agreement": "The methods agree on the sign. In r²SCAN, PBEsol and RPBE the boundary binds the guest. They span 0.06 eV, or 8% of the largest."}, "cohesion": {"method": "The cell is parted at the weakest cut that was found for the clean boundary (others may be as weak) by 13 Å of vacuum, with a dipole correction, and relaxed. The change in the work of separation is the guest's energy on the faces less that in its lowest form at the boundary (Rice and Wang's measure), so a positive one strengthens it and a negative one embrittles it. This is ideal brittle parting, with no plasticity, and it matters only as far as the guest gathers there. r²SCAN relaxed 3 of the potential's forms on the faces.", "lab_check": "Too few measurements could be compared to pass or fail our changes to cohesion in conducting compounds. r²SCAN had the right sign for 0 of 2 guests that mechanical tests find to strengthen NiAl's boundaries, or for 2 of 2 with the guest left where the cut finds it. No other compound was checked.", "with_the_guest_in_its_lowest_form_on_or_just_under_either_face": {"form": "in place of Sc, 3.4 Å beneath the outermost plane of a face that ends in Al", "r²SCAN": {"site_without_the_guest": {"neighbours": "11 Al at a mean 2.88 Å", "Voronoi_volume_A3": 18.4}, "guest_to_neighbours_A": {"Al": [2.66, 2.75, 2.75, 2.76, 2.76, 2.8, 2.81, 2.81, 2.83, 2.92, 2.92]}, "guest_Voronoi_volume_A3": 16.4, "largest_move_of_the_host_A": 0.19, "guest_Bader_charge_e": -1.77, "change_in_work_function_eV": -0.01, "segregation_energy_eV": -0.61}, "change_in_work_of_separation_eV_per_guest": {"r²SCAN": 0.12, "PBEsol": 0.13, "RPBE": 0.12}, "at_this_coverage": {"r²SCAN": {"J_m2": 0.02, "percent_of_the_clean_work": 0.8}}, "agreement": "The methods agree on the sign. In r²SCAN, PBEsol and RPBE it raises the work of separation of the boundary. They span 0.01 eV, or 8% of the largest."}, "with_the_guest_left_where_that_cut_finds_it": "the same form"}, "structure": {"about": "The lowest form at the boundary, relaxed in r²SCAN, in Å, from the guest outwards. The boundary is normal to z.", "cell": [[8.173, 0.0, 0.0], [4.087, 12.923, 0.0], [0.0, 0.0, 29.149]], "atoms": "Mo 0.00 0.00 0.00; Al 0.00 1.20 -2.43; Al 2.01 -0.73 -1.75; Al -2.01 -0.73 -1.75; Al -2.02 1.84 -0.52; Al 2.02 1.84 -0.52; Al 0.00 -2.60 -1.02; Al -1.97 0.59 1.92; Al 1.97 0.59 1.92; Al 0.00 2.43 1.43; Al -1.95 -1.92 0.95; Al 1.96 -1.92 0.95; Sc 0.00 -1.14 3.33; Sc 0.00 3.77 -1.16; Sc 0.00 -1.38 -3.71; Sc -4.09 -0.10 0.10; Sc 0.00 -4.06 1.56; Al 2.01 3.03 3.18; Al -2.01 3.03 3.18; Al -2.04 0.56 -4.37; Al 2.05 0.56 -4.37; Al 2.05 3.15 -3.08; Al -2.04 3.15 -3.08; Al -2.04 4.39 0.82; Al 2.04 4.39 0.82; Al 4.09 1.20 -2.44; Al -2.04 -3.30 -3.05; Al 2.04 -3.30 -3.05; Al 4.09 2.39 1.51; Al -4.09 -2.67 -1.07; Al 2.04 -4.56 -0.45; Al -2.04 -4.56 -0.45; Al -2.02 0.66 4.60; Al 2.02 0.66 4.60; Al -2.04 -3.25 3.36; Al 2.04 -3.25 3.36; Sc -4.09 -1.09 3.30; Sc 0.00 2.50 -5.02; Al 0.00 2.58 5.00; Sc 4.09 3.76 -1.13; Sc -4.09 -1.38 -3.68; Sc 0.00 -5.23 -2.38; Sc 0.00 5.11 2.98; Sc -4.09 -4.00 1.53; Al -2.04 -1.86 5.61; Al 0.00 -3.81 4.96; Al 2.05 -1.86 5.61; Al 0.00 -0.07 6.26; Al 0.00 5.09 -3.70; Al 0.00 -0.10 -6.32; Al 0.00 6.32 0.19; Al 2.04 5.73 -1.75; Al -2.04 5.73 -1.75; Al -2.04 -2.03 -5.66; Al 2.04 -2.03 -5.66; Al 0.00 -3.95 -4.99; Al -2.05 -6.01 1.87; Al 2.05 -6.01 1.86; Al 4.09 2.53 4.94; Sc 4.09 2.50 -5.01; Sc -4.09 -5.23 -2.38; Sc 4.09 5.06 2.94; Al -4.09 -0.07 6.24; Al -4.08 -3.82 4.94; Al -2.04 4.45 -5.66; Al 2.05 4.45 -5.66; Al -2.04 1.86 -6.96; Al 2.04 1.86 -6.96; Al 4.09 5.09 -3.69; Al -4.09 -0.10 -6.31; Al 4.09 6.31 0.19; Sc -2.05 4.50 5.68; Sc 2.05 4.50 5.68; Al -2.05 1.93 7.00; Al 2.05 1.93 7.00; Al -4.09 -3.95 -4.99; Al 2.03 -5.82 4.40; Al -2.03 -5.82 4.40; Al -2.04 -5.88 -4.33; Al 2.04 -5.88 -4.33; Al 0.00 -2.58 7.60; Sc 0.00 -2.69 -7.59; Al 0.00 3.80 -7.55; Al 0.00 3.87 7.59; Sc -2.05 -4.51 6.97; Sc 2.05 -4.51 6.97; Sc -2.04 -0.66 8.29; Sc 2.05 -0.66 8.29; Al -2.04 -4.62 -6.96; Al 2.05 -4.62 -6.95; Al -2.04 -0.74 -8.38; Al 2.05 -0.74 -8.38; Al 0.00 6.46 6.17; Al 0.00 -6.46 6.18; Sc 0.00 1.21 -8.86; Sc 0.00 6.40 -6.27; Al 0.00 1.29 8.90; Al -4.08 -2.57 7.60; Sc -4.08 -2.69 -7.59; Al 4.09 3.80 -7.55; Al 4.09 3.87 7.60; Sc 4.09 1.21 -8.86; Sc 4.09 6.40 -6.27; Al 4.09 1.29 8.91; Al 0.00 -1.38 -10.16; Sc -2.04 3.23 9.54; Sc 2.05 3.23 9.54; Al -2.04 3.15 -9.57; Al 2.05 3.15 -9.57; Al 0.00 -5.16 8.90; Al -2.04 5.82 8.23; Al 2.04 5.82 8.23; Al -2.04 -3.23 9.57; Al 2.05 -3.23 9.57; Al 0.00 -1.29 10.22; Al -2.04 5.79 -8.30; Al 2.05 5.79 -8.30; Al -2.04 -3.38 -9.61; Al 2.05 -3.38 -9.61; Al 0.00 -5.34 -8.95; Al -4.08 -1.38 -10.16; Al -4.08 -5.16 8.90; Al -2.04 0.65 10.86; Al 2.05 0.65 10.86; Al -4.08 -1.30 10.23; Al 0.00 5.05 -9.95; Al -4.08 -5.34 -8.95; Al 0.00 5.18 10.19; Al 0.00 2.68 -11.36; Al 0.00 2.59 11.49; Sc -2.04 0.64 -11.59; Sc 2.05 0.64 -11.59; Al 0.00 -3.93 -11.19; Al 4.09 5.05 -9.95; Al 0.00 -3.86 11.50; Al 4.09 5.18 10.18; Al 4.09 2.68 -11.36; Al 4.09 2.59 11.49; Sc -2.04 -5.80 10.86; Sc 2.05 -5.80 10.86; Sc -2.04 -1.93 12.18; Sc 2.05 -1.93 12.18; Al -4.08 -3.93 -11.19; Al 0.00 -1.17 -12.70; Al -4.08 -3.86 11.50; Al 0.00 0.01 12.82; Sc -2.04 -6.07 -11.24; Sc 2.05 -6.07 -11.24; Al -2.04 4.54 12.12; Al 2.05 4.54 12.12; Al -4.08 -1.17 -12.70; Al 4.09 0.01 12.82; Sc -2.04 -3.16 -13.02; Sc 2.05 -3.16 -13.02; Al 0.00 5.12 -12.60; Al -2.04 3.31 -13.07; Al 2.05 3.31 -13.07; Sc -2.04 1.97 13.43; Sc 2.05 1.97 13.43; Al 0.00 1.34 -13.74; Al 4.09 5.12 -12.60; Al 0.00 -6.44 12.80; Al 0.00 -2.60 14.12; Al -2.04 -4.50 13.50; Al 2.05 -4.50 13.50; Al 4.09 1.34 -13.74; Al -2.04 -0.58 -14.37; Al 2.05 -0.58 -14.37; Al 0.00 -5.20 -13.62; Al 0.00 3.88 14.06; Al -4.08 -6.44 12.80; Al -4.08 -2.60 14.12; Al -4.08 -5.20 -13.62; Al 4.09 3.89 14.06; Sc -2.04 5.83 -14.48; Sc 2.05 5.83 -14.48"}, "run_times": ["relaxations with the learned potential PET-MAD, which propose the guest's sites, 3 runs (108 to 176 atoms): 49 to 286 s each on 16 vCPUs (AMD EPYC, Intel Xeon).", "r²SCAN relaxation, 15 runs (108 to 176 atoms): 72 to 690 s each on 8 vCPUs (AMD EPYC, AMD EPYC 9755, Intel Xeon).", "r²SCAN single point, with a search for lower electronic states, in the DFT code, 2 runs (108 atoms): 221 to 435 s each on 8 vCPUs (AMD EPYC, Intel Xeon).", "PBEsol stresses of the perfect crystal, for its lattice, in the DFT code (4 atoms): 5 s on 16 vCPUs (AMD EPYC).", "PBEsol single point, with a search for lower electronic states, in the DFT code, 2 runs (108 atoms): 88 to 131 s each on 8 vCPUs (AMD EPYC).", "RPBE stresses of the perfect crystal, for its lattice, in the DFT code (4 atoms): 5 s on 16 vCPUs (AMD EPYC).", "RPBE single point, with a search for lower electronic states, in the DFT code, 2 runs (108 atoms): 125 to 130 s each on 8 vCPUs (AMD EPYC).", "r²SCAN single point, with a search for lower electronic states, in the DFT code, 7 runs (176 atoms): 532 to 2,400 s each on 16 vCPUs (AMD EPYC, Intel Xeon).", "PBEsol single point, with a search for lower electronic states, in the DFT code, 2 runs (176 atoms): 233 to 338 s each on 16 vCPUs (AMD EPYC, AMD EPYC 9755).", "RPBE single point, with a search for lower electronic states, in the DFT code, 2 runs (176 atoms): 259 to 288 s each on 16 vCPUs (AMD EPYC, Intel Xeon).", "r²SCAN single point, with a search for lower electronic states, in the DFT code, in which at least one calculation stopped for want of memory, 2 runs: 57 to 112 s each on 16 vCPUs (AMD EPYC 9755, Intel Xeon).", "r²SCAN single point, with a search for lower electronic states, in the DFT code (176 atoms): 478 s on 32 vCPUs (AMD EPYC).", "r²SCAN single point, with a search for lower electronic states, in the DFT code (176 atoms): 74 s on one H100.", "PBEsol single point, with a search for lower electronic states, in the DFT code, 2 runs (176 atoms): 24 to 25 s each on one H100.", "RPBE single point, with a search for lower electronic states, in the DFT code, 2 runs (176 atoms): 25 to 34 s each on one H100."]}